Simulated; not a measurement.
{"formula": "Pd4PtAu7", "space_group": "P-3m1", "property": "plasma frequency and Fermi velocity", "method": {"name": "r²SCAN", "program": "The DFT code and BoltzTraP2 26.3.1", "known_error": "In our tests on 28 metals, its plasma frequencies missed the measured ones by 13% in the median and were mostly too high, most of all in the magnets Fe and FeSn, at 1.7 and 2.6 times the measured."}, "notes": ["BoltzTraP2 interpolated the bands from 843 irreducible k-points. The sums over the Fermi surface are at 300 K, without spin–orbit coupling. The plasma frequency is Drude's, unscreened. All electrons are taken to have one mean free path λ, which isn't calculated. Correlations that make electrons heavier are left out."], "values": {"plasma_frequency_eV": 6.08, "rms_fermi_velocity_1e5_m_per_s": 6.88, "resistivity_times_mean_free_path_1e-16_ohm_m2": 10.2, "lowest_plasma_frequency_eV": 5.77, "highest_plasma_frequency_eV": 6.23, "resistivity_times_mean_free_path_along_best_axis_1e-16_ohm_m2": 8.81, "resistivity_times_mean_free_path_along_worst_axis_1e-16_ohm_m2": 14.7}, "structure": {"cell": {"a": 2.858, "c": 27.845}, "sites": [["Pd", "2d", "1/3", "2/3", 0.1661], ["Pd", "2d", "1/3", "2/3", 0.4176], ["Pt", "1a", 0, 0, 0], ["Au", "1b", 0, 0, 0.5], ["Au", "2c", 0, 0, 0.2481], ["Au", "2d", "1/3", "2/3", 0.6646], ["Au", "2d", "1/3", "2/3", 0.916]], "relaxed_in": "r²SCAN", "starting_structure": "a calculated one from the Alexandria database"}, "ground_state": {"method": "r²SCAN", "program": "dft", "energy_above_hull_meV_per_atom": 46, "magnetic_order": "none"}, "notes_on_the_results": {"notes": ["The plasma frequency is 6.23 eV in the ab plane and 5.77 along c, with a root mean square of 6.08. On their own k-mesh, these sums have 0.49 states per eV and atom at the Fermi level.", "The resistivity times λ is 8.81 × 10⁻¹⁶ Ω m² in the ab plane and 14.7 along c, with a harmonic mean of 10.2."]}, "run_times": {"this_property": ["r²SCAN single point with band energies, 8 runs (12 atoms, 392 k-points): from 9 s (bands at 122 k-points) to 60 s (bands at 320 k-points) on 16 vCPUs, summing to 3.7 min.", "BoltzTraP2, band interpolation and Boltzmann transport, 4 runs (12 atoms, 18 bands): from 13 s (60 irreducible k-points) to 24 s (843 irreducible k-points) on 4 vCPUs (AMD EPYC), summing to 75 s.", "Together these used 64 vCPU-minutes."]}}